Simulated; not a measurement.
{"formula": "TlCoNpS3", "space_group": "Cmcm", "property": "orbital make-up of the electronic states", "method": {"name": "r²SCAN, with Löwdin's projections of the states", "program": "our DFT code", "known_error": "In our tests on 61 crystals, our DFT code and VASP agreed within 0.05 eV on a centre and 1 point on a share nine times in ten, but another choice of orbitals often changes a share by 10 to 60% of itself, and typically moves a centre by 0.1 eV, or by 0.3 for an early metal's d and 0.7 for a metal's p."}, "notes": ["Our DFT code projects the states on free atoms' orbitals, made orthogonal by Löwdin's method, and our own script averages over energy, so counts and shares are approximate.", "A shell's centre is the mean energy of the middle 80% of its filled states, over all its element's atoms, and its marks are the means around their 10% and 90% points. Its count includes its share of the bonds, so a formally empty shell has one too.", "Energies are from the valence-band top, and states are counted down to −12 eV, or −17 for Tl 6s, Tl 6p, Np 6d and S 3p. A shell may have gaps between its marks, so its centre is a mean and needn't be a level. Weight in a distant band can pull a mark far out, and the centre too.", "In reality the 5f states of Np are much changed by spin–orbit coupling and by correlation, which are left out, so their figures are only a rough guide.", "The shares of the highest filled and the lowest empty state are means over any states that are degenerate with them. Those within 0.3 eV can differ, since a flatter band nearby can outweigh that state.", "The rest of the states lies in shells that aren't named, such as most elements' outer s, or in no orbital, as between the atoms. Most metals' empty p shells aren't projected on, so their neighbours' counts and shares take in part of that weight.", "The d shell of Np is wide enough to take in part of the neighbours' states, so its weight in the filled states can be too high.", "These states are calculated without spin–orbit coupling, which would split Tl 6p.", "The remaining notes are on the crystal's structure and ground state.", "A partly filled 5f shell has several states in r²SCAN, and a calculation can end in one that is up to 0.1 eV per atom above the lowest, with another gap and another ranking of the magnetic orders.", "The ground state's moments on neptunium are the spins alone, without the orbital moments that spin–orbit coupling brings. The real moments on neptunium, and their order, may be quite different, or they may vanish.", "r²SCAN puts the filled 5f levels of neptunium too high and the empty ones too low, so the real gap may be much wider than r²SCAN's.", "r²SCAN can choose the wrong magnetic order, or give one to a crystal that really has none.", "r²SCAN puts the magnetic metals Cr, Fe and Co too low in energy beside many of their compounds, so this crystal's energy above the hull may be too high."], "structure": {"cell": {"a": 3.941, "b": 14.064, "c": 10.386}, "sites": [["Tl", "4c", 0, 0.2646, 0.25], ["Co", "4c", 0, 0.5447, 0.25], ["Np", "4a", 0, 0, 0], ["S", "4c", 0, 0.9458, 0.25], ["S", "8f", 0, 0.3745, 0.5614]], "relaxed_in": "r²SCAN", "starting_structure": "a calculated one from the Alexandria database"}, "values": {"filled_shells": {"Tl 6s": {"electrons_per_atom": 1.9, "centre_eV": -5.05, "lower_mark_eV": -6.5, "upper_mark_eV": -2.4}, "Tl 6p": {"electrons_per_atom": 0.8, "centre_eV": null, "lower_mark_eV": null, "upper_mark_eV": -1.7}, "Co 3d": {"electrons_per_atom": 7.6, "centre_eV": -2.15, "lower_mark_eV": -4.3, "upper_mark_eV": -0.5}, "Np 6d": {"electrons_per_atom": 2.4, "centre_eV": null, "lower_mark_eV": null, "upper_mark_eV": -1.4}, "Np 5f": {"electrons_per_atom": 4.0, "centre_eV": -1.12, "lower_mark_eV": -2.8, "upper_mark_eV": -0.5}, "S 3p": {"electrons_per_atom": 4.5, "centre_eV": -3.36, "lower_mark_eV": -5.1, "upper_mark_eV": -1.5}}, "shares_within_0.3_eV_of_the_valence_band_top_percent": {"Co 3d": 49, "Np 5f": 28, "S 3p": 12, "Np 6d": 6, "Tl 6p": 1, "the rest": 3}, "shares_within_0.3_eV_of_the_conduction_band_bottom_percent": {"Np 5f": 73, "Co 3d": 13, "S 3p": 5, "Np 6d": 4, "Tl 6p": 2, "the rest": 2}, "shares_of_the_highest_filled_state_percent": {"Co 3d": 65, "Np 6d": 15, "S 3p": 12, "Np 5f": 3, "Tl 6p": 3, "the rest": 2}, "shares_of_the_lowest_empty_state_percent": {"Np 5f": 73, "Co 3d": 13, "Np 6d": 5, "S 3p": 4, "Tl 6p": 3, "the rest": 2}}, "ground_state": {"method": "r²SCAN", "program": "our DFT code", "energy_above_hull_meV_per_atom": 19, "magnetic_order": "antiferromagnetic"}, "notes_on_the_results": {"notes": ["Part of Tl 6p lies far down, among the s bands, which pull its lower mark down to −13.0 eV, and can pull its centre too, which comes out at −5.10 eV, so neither is given as a value.", "Part of Np 6d lies far down, among the s bands, which pull its lower mark down to −13.1 eV, and can pull its centre too, which comes out at −4.94 eV, so neither is given as a value."]}, "run_times": {"this_property": ["Our DFT code, r²SCAN single point with density of states (24 atoms, 72 k-points, 336-point k-mesh for the density of states, spin-polarised): 4.5 min on 16 vCPUs (Intel Xeon)."]}}